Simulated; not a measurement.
{"formula": "HfNb2Co9", "space_group": "R-3m", "property": "orbital make-up of the electronic states", "method": {"name": "r²SCAN, with Löwdin's projections of the states", "program": "our DFT code", "known_error": "In our tests on 61 crystals, our DFT code and VASP agreed within 0.05 eV on a centre and 1 point on a share nine times in ten, but another choice of orbitals often changes a share by 10 to 60% of itself, and typically moves a centre by 0.1 eV, or by 0.3 for an early metal's d and 0.7 for a metal's p."}, "notes": ["Our DFT code projects the states on free atoms' orbitals, made orthogonal by Löwdin's method, and our own script averages over energy, so counts and shares are approximate.", "A shell's centre is the mean energy of the middle 80% of its filled states, over all its element's atoms, and its marks are the means around their 10% and 90% points. Its count includes its share of the bonds, so a formally empty shell has one too.", "Energies are from the Fermi level, and states are counted down to −12 eV, or −17 for Hf 5d and Nb 4d. A shell may have gaps between its marks, so its centre is a mean and needn't be a level. Weight in a distant band can pull a mark far out, and the centre too.", "Densities of states are of both spins, and are converged to about 5%, except beside narrow peaks and in dips. Those at the Fermi level are averaged over about 0.1 eV, so beside a steep edge they take in its tail.", "The rest of the states lies in shells that aren't named, such as most elements' outer s, or in no orbital, as between the atoms. Most metals' empty p shells aren't projected on, so their neighbours' counts and shares take in part of that weight.", "These states are calculated without spin–orbit coupling, which would split Hf 5d.", "The remaining notes are on the crystal's structure and ground state.", "r²SCAN puts the magnetic metals Cr, Fe and Co too low in energy beside many of their compounds, so one that has been made can seem unstable, most of all where that element is among its competing phases.", "r²SCAN can give a metal moments that are too large, or that the real one lacks, and can choose the wrong order."], "values": {"filled_shells": {"Hf 5d": {"electrons_per_atom": 3.1, "centre_eV": -2.86, "lower_mark_eV": -5.4, "upper_mark_eV": -0.5}, "Nb 4d": {"electrons_per_atom": 4.4, "centre_eV": -2.44, "lower_mark_eV": -5.0, "upper_mark_eV": -0.3}, "Co 3d": {"electrons_per_atom": 7.7, "centre_eV": -2.81, "lower_mark_eV": -4.7, "upper_mark_eV": -0.9}}, "states_at_the_fermi_level_per_eV_per_atom": 1.1, "mean_states_per_eV_per_atom_in_ranges_from_the_fermi_level": {"−1.5 to 0 eV": 0.93, "−0.3 to 0 eV": 1.23, "0 to 0.3 eV": 1.13, "0 to 1.5 eV": 1.1}, "shares_at_the_fermi_level_percent": {"Co 3d": 71, "Nb 4d": 15, "Hf 5d": 5, "the rest": 9}, "states_at_the_fermi_level_per_eV_per_atom_of_its_element": {"Hf 5d": 0.68, "Nb 4d": 1.0, "Co 3d": 1.04}}, "structure": {"cell": {"a": 4.754, "c": 23.519}, "sites": [["Hf", "3a", 0, 0, 0], ["Nb", "6c", 0, 0, 0.1436], ["Co", "3b", 0, 0, 0.5], ["Co", "6c", 0, 0, 0.3327], ["Co", "18h", 0.1663, 0.8337, 0.2493]], "relaxed_in": "r²SCAN", "starting_structure": "a calculated one from the Alexandria database"}, "ground_state": {"method": "r²SCAN", "program": "our DFT code", "energy_above_hull_meV_per_atom": 53, "magnetic_order": "ferromagnetic"}, "notes_on_the_results": {"notes": ["Within 1.5 eV of the Fermi level the density of states, per eV and atom and averaged over about 0.1 eV, is highest (1.33) at −0.25 eV. Within 1.5 eV of the Fermi level it is lowest (0.60) at −0.75 eV."]}, "run_times": {"this_property": ["Our DFT code, r²SCAN single point with density of states (12 atoms, 9×9×9 k-mesh, 16×16×16 k-mesh for the density of states, spin-polarised): 3.5 min on 16 vCPUs (Intel Xeon)."]}}